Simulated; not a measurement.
{"formula": "TiSnO3", "space_group": "P2_1/m", "property": "refractive index and optical absorption", "method": {"name": "r²SCAN+rVV10 by independent particles, moved to HSE06's gap, without excitons, local fields, phonons or spin–orbit coupling", "program": "dft", "known_error": "In our tests on 54 crystals with direct gaps over 1.2 eV, it missed the refractive index measured below the gap by 3% on average, while Abbe numbers were about a quarter too high, and absorption near the edge was often only half the measured."}, "notes": ["Local fields would lower the index and the absorption most for light polarised perpendicular to its layers. In our tests on four layered semiconductors, that index less the one within the layers was 0.2 to 0.6 too high, so a large birefringence may be half the real one, and a small one many times too small or of the wrong sign.", "The onsets share the error of HSE06's gap. In our tests on 25 oxides of early transition metals to which it gave 2 to 4 eV, HSE06 missed the measured gap, mostly an edge of absorption, by 0.4 eV on average, and was usually too wide.", "Coordinates of k are in the reciprocal axes of the conventional cell.", "The remaining notes are on the crystal's structure and ground state.", "The gap in r²SCAN+rVV10 is typically 20 to 30% too narrow, by our tests."], "values": {"refractive_index_at_long_wavelengths": 2.31, "electronic_permittivity": 5.34, "refractive_index_at_589_nm": 2.42, "refractive_index_at_589_nm_by_polarisation": {"perpendicular to the ab plane": 2.34, "along b": 2.39, "along a": 2.53}, "birefringence_at_long_wavelengths": 0.155, "birefringence_at_589_nm": 0.192, "abbe_number": 15, "onset_of_direct_absorption_at_1_per_μm_eV": 3.39, "onset_above_band_gap_eV": 0.31, "onset_of_direct_absorption_at_10_per_μm_eV": 3.76, "direct_absorption_at_589_nm_per_μm": 0, "efficiency_of_an_ideal_solar_cell_0.5_μm_thick_by_direct_absorption_percent": 1.8}, "structure": {"cell": {"a": 6.151, "b": 3.658, "c": 6.702, "beta": 111.4}, "sites": [["Ti", "2e", 0.0178, 0.25, 0.1936], ["Sn", "2e", 0.4196, 0.25, 0.7225], ["O", "2e", 0.0532, 0.25, 0.902], ["O", "2e", 0.3091, 0.25, 0.3865], ["O", "2e", 0.8059, 0.25, 0.3269]], "relaxed_in": "r²SCAN+rVV10", "starting_structure": "a calculated one from the Alexandria database"}, "ground_state": {"method": "r²SCAN+rVV10", "program": "dft", "energy_above_hull_meV_per_atom": 68, "magnetic_order": "none"}, "notes_on_the_results": {"notes": ["Every transition is moved up by 0.82 eV, which makes the least direct gap 3.21 eV, as in HSE06. The band gap in HSE06 is 3.09 eV, and without phonons nothing is absorbed between the two.", "The transition across r²SCAN+rVV10's least direct gap, at a point near k = (0.47, 0.11, 0), is weak: its Kane energy 2|p|²/m is 0.02 eV, as a mean over polarisations. The first transition at that point whose mean Kane energy is 1 eV or more lies 1.08 eV higher.", "Some polarisation reaches 1 per μm at 3.31 eV, and at 3.53 eV all of them do, a spread of 0.22 eV. The first polarisation lies along b and the last nearly perpendicular to the ab plane, 90° apart.", "Up to 10 eV, the mean ε₂, smoothed, has peaks of 4.9 at 4.5 eV, 8.4 at 6.2 eV, 7.2 at 8.0 eV and 6.6 at 8.8 eV.", "Sunlight (AM1.5G) offers 1.4 mA/cm² above the band gap of 3.09 eV, of which a film 500 nm thick on a mirror, with no reflection at its front, absorbs 0.7 by direct transitions. With only the radiative loss of a perfect absorber with that gap, a film's efficiency would be 1.8%.", "The remaining notes are on the crystal's structure and ground state.", "Another structure of this formula, one from the Materials Project in space group R-3, lies 41 meV per atom below the crystal."]}, "run_times": {"this_property": ["HSE06 single point with band energies (10 atoms, 80 k-points, bands at 6 k-points): 11 s on 16 vCPUs (AMD EPYC).", "r²SCAN+rVV10 single point with independent-particle optics, 2 runs (10 atoms, 120 k-points): 12 s (1 k-point for the optics, 25 empty bands) and 4.5 min (41 empty bands) on 4 vCPUs (AMD EPYC).", "Together these used 22 vCPU-minutes."]}}